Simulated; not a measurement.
{"formula": "CaYbAg2Bi2", "space_group": "P3m1", "property": "band gap", "method": {"name": "HSE06, without phonons or spin–orbit coupling, but for the values that name the coupling", "program": "dft", "known_error": "In our tests on two compounds of divalent ytterbium, HSE06's gap without spin–orbit coupling was 0.3 and 0.85 eV narrower than the measured one."}, "notes": ["HSE06's band edges were sought on its k-mesh, at points where the ground state's bands lie at or near their edges, and where its own levels pointed to a narrower gap. So a place that symmetry doesn't fix is usually taken from those bands, and is only rough.", "The change that spin–orbit coupling makes to the gap is from HSE06 made self-consistent with it.", "HSE06 puts ytterbium's filled 4f levels too high, so a gap that starts from them is too narrow, and far too narrow with the coupling.", "Coordinates of k are in the reciprocal axes of the conventional cell.", "The remaining notes are on the crystal's structure and ground state.", "r²SCAN binds trivalent Yb too weakly, by about 0.6 eV for each Yb atom beyond its usual error, and divalent YbCl₂ by 0.4, in our tests against measurement."], "caution": "Some of these results are doubtful; see the notes after them.", "structure": {"cell": {"a": 4.815, "c": 7.708}, "sites": [["Ca", "1a", 0, 0, 0], ["Yb", "1a", 0, 0, 0.5007], ["Ag", "1b", "1/3", "2/3", 0.185], ["Ag", "1c", "2/3", "1/3", 0.6804], ["Bi", "1b", "1/3", "2/3", 0.7812], ["Bi", "1c", "2/3", "1/3", 0.2839]], "relaxed_in": "r²SCAN+rVV10", "starting_structure": "a calculated one from the Open Quantum Materials Database"}, "values": {"band_gap_eV": 0.08, "gap_type": "indirect, but nearly direct", "valence_top_at": "near k = (0.03, 0, 0)", "conduction_bottom_at": "Γ", "least_direct_gap_eV": 0.11, "least_direct_gap_at": "near k = (0.01, 0.01, 0)", "band_gap_with_spin_orbit_eV": 0.0}, "ground_state": {"method": "r²SCAN+rVV10", "program": "dft", "energy_above_hull_meV_per_atom": 11, "band_gap_eV": 0.0, "band_gap_with_spin_orbit_eV": 0.0, "magnetic_order": "none"}, "notes_on_the_results": {"notes": ["At their nearest, the two edges' k-points lie 0.04 Å⁻¹ apart.", "With the coupling, any gap is under 0.05 eV.", "The remaining notes are on the crystal's structure and ground state.", "r²SCAN puts ytterbium's filled 4f states too high, which often closes a gap. In that functional the crystal's electrons nearly fill whole bands, so the real one may well be a semiconductor.", "Spin–orbit coupling takes the ground state's density of states at the Fermi level from 0.09 to 0.39 per eV per atom."]}, "run_times": {"this_property": ["HSE06 single point with band energies, 5 runs (6 atoms, 144 k-points): from 56 s (bands at 4 k-points) to 9.1 min (bands at 21 k-points) on 16 vCPUs (Intel Xeon), summing to 21 min.", "HSE06+SOC single point with band energies (6 atoms, 144 k-points, bands at 3 k-points): 7.2 min on 32 vCPUs (Intel Xeon).", "Together these used 9.4 vCPU-hours."]}}